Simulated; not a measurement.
{"material": "amorphous SiO₂/largely crystalline HfO₂ with an oxide layer of 50% Nb and 50% P", "family": "dipole layers between amorphous silica and largely crystalline hafnia", "design": {"dopant": "P", "codopant": "Nb", "share": 50}, "added_cations_1e14_per_cm2": {"Nb": 3.63, "P": 3.63}, "method": "Learned potentials made this structure. NEP89 quenched the two films, and PET-MAD relaxed them, and then, with every mass set to 25 u, melted the middle of the stack at 5000 K, held it at 3200 K for 4.5 ps, cooled it to 1400 K in 9 ps and then to 100 K, and relaxed it. r²SCAN at 500 eV (PAW, Γ point, dipole correction) then relaxed it for up to 12 steps, towards 0.12 eV/Å. Atoms tagged 0 stayed where the potentials put them, and those tagged 2 moved as one body. The undoped stacks' and crystalline oxides' values were calculated beforehand in the DFT code, with the same PAW files. A threshold shift is the vacuum step of a blank, which is the same stack with a layer of HfO₂, less this stack's. In trials with P alone, no chain of bonds joined the silica to the hafnia in 3 of 16 cells. The shift of such a cell is that of two separate faces with the oxide between them, and not of a bonded gate stack.", "check_against_measurements": "This method missed its check: for six elements, differences between mean shifts were 0.32 V off, where 0.25 was allowed and predicting no change gives 0.44. That supports a large change's direction, and not its size. The other quantities are unchecked. No measured shift was compared for Nb. No measured shift was compared for P.", "limits": "There is no silicon channel, gate metal or fixed charge, and the layer was put at the interface by hand. The potentials have no explicit long-range electrostatics. PET-MAD's energies favour large dipoles more than r²SCAN's do, so it probably exaggerates differences between layers. The slab's free faces can set its gap. The melt's height is fixed by an assumed volume for each oxide, which the added thickness mostly repeats.", "note": "This is one small glass. Its step scatters from glass to glass by 0.6 to 1.2 V, depending on the layer, so only the mean of many is a prediction. A state's shares are as the DFT code divides it among the atoms, and another division would give other shares.", "zero_of_the_shifts": "The blank only adds HfO₂ to HfO₂, which should shift nothing, yet its vacuum step lies 0.26 ± 0.05 V from that of the stack with no layer, for an unknown cause. So the zero of these shifts is unsure by about that much, and those from the blank were mostly more negative than the measured ones.", "threshold_shift_of_all_cells_V": {"mean": -0.368, "standard_error": 0.099, "cells": 125, "mean_from_the_stack_with_no_layer": -0.098}, "r2SCAN": {"vacuum_step_hafnia_less_silica_eV": -0.122, "slab_gap_eV": 3.304, "highest_filled_state_shares": {"O": 0.95, "Si": 0.0, "Hf": 0.04, "Nb": 0.0, "P": 0.01}, "lowest_empty_state_shares": {"O": 0.34, "Si": 0.0, "Hf": 0.02, "Nb": 0.62, "P": 0.01}, "threshold_shift_V": -1.379, "largest_force_left_eV_per_angstrom": 0.077, "dopants": {"Nb": {"effective_coordination_number": 4.79, "oxygen_bond_angstrom": 1.933, "share_of_its_oxygens_on_Si": 0.05, "share_of_its_oxygens_on_Hf": 0.47}, "P": {"effective_coordination_number": 3.91, "oxygen_bond_angstrom": 1.535, "share_of_its_oxygens_on_Si": 0.31, "share_of_its_oxygens_on_Hf": 0.31}}, "Si_O_Si_bridges": 45, "oxygens_on_one_Si": 6, "O_O_bonds": 0}, "structure_from_the_learned_potentials": {"cell_angstrom": [10.5, 10.5, 30.0], "elements": "O Si O O O O Si O O O Si O O O Si O O Si O Si O Si O O O Si O Si Si O Si Si O O O O Si O O O O O Si O O O O O Si Si Si Si O O O O O O O O Si O O Si Si Si O O Si O Si O O Hf O Hf Hf Hf Hf O Hf O Hf Hf O O Hf O Hf O Hf O Hf O O Hf O O O Hf O Hf O O O O O O O O O O Hf O O O O O O O O O O O Hf Hf Hf O Hf O O Hf O O O O Hf O Hf O Hf O O O O O O O O O O Nb Nb O O O O O P O P O P O O O Nb O Nb P O O", "tags": "0101000010011010010001010111010000100011110111101101010110111110100100111122112212211212121122221111122122211221212221111222122111121211122221211111111111111111111111111111", "positions_angstrom": [[2.121, 7.28, 5.169], [6.511, 9.701, 9.464], [10.264, 1.556, 7.904], [5.449, 4.355, 13.487], [2.691, 8.242, 7.659], [8.355, 8.876, 6.724], [4.831, 10.38, 6.053], [0.05, 10.174, 5.944], [5.888, 2.19, 11.926], [6.27, 8.581, 8.292], [0.687, 0.964, 6.681], [2.822, 8.967, 11.218], [1.131, 2.123, 9.925], [10.127, 7.461, 5.54], [2.649, 7.373, 10.982], [0.096, 8.623, 7.956], [5.405, 4.219, 6.319], [5.374, 5.947, 10.08], [1.073, 3.748, 7.509], [0.381, 2.865, 8.664], [3.674, 9.359, 5.475], [9.1, 3.854, 10.815], [3.021, 3.514, 5.646], [8.094, 9.432, 9.756], [0.8, 4.905, 5.185], [5.799, 5.891, 13.927], [6.894, 6.543, 12.936], [5.077, 3.563, 12.136], [0.868, 6.426, 5.753], [5.248, 4.56, 10.904], [1.425, 3.586, 5.934], [3.498, 0.993, 8.276], [4.831, 1.484, 5.579], [4.603, 10.494, 7.645], [6.489, 0.872, 9.549], [6.742, 6.724, 6.562], [9.913, 8.779, 6.494], [4.023, 2.496, 7.878], [3.426, 0.656, 9.839], [4.424, 6.748, 13.903], [7.783, 0.426, 11.804], [8.783, 5.351, 11.402], [6.857, 8.356, 6.806], [4.06, 6.806, 10.448], [2.266, 6.693, 12.408], [9.876, 3.933, 9.384], [6.779, 6.713, 10.409], [1.055, 6.288, 7.372], [2.802, 6.838, 13.958], [7.859, 6.715, 11.652], [1.317, 7.613, 8.262], [8.761, 9.73, 11.202], [0.813, 2.128, 5.531], [10.194, 0.08, 11.169], [2.126, 0.716, 7.423], [3.512, 2.997, 12.174], [1.6, 1.403, 12.391], [6.137, 9.443, 5.81], [7.791, 2.953, 10.499], [1.5, 7.229, 9.832], [3.918, 10.1, 10.964], [9.971, 2.825, 11.772], [2.282, 8.238, 14.572], [5.452, 5.758, 6.932], [7.018, 1.599, 10.932], [3.242, 7.932, 6.141], [4.287, 6.706, 6.326], [5.342, 9.421, 10.6], [4.372, 2.923, 6.335], [5.309, 5.519, 8.539], [0.404, 1.574, 11.289], [8.686, 8.169, 11.808], [7.822, 7.604, 16.562], [7.827, 5.772, 19.403], [2.527, 3.31, 22.81], [4.277, 4.724, 23.296], [4.08, 5.673, 19.2], [9.428, 3.082, 20.645], [4.277, 9.972, 23.309], [6.031, 5.836, 23.015], [5.981, 8.146, 20.733], [9.526, 3.307, 22.814], [0.777, 4.722, 23.296], [2.476, 8.209, 20.73], [2.358, 4.384, 19.259], [2.526, 0.584, 23.013], [9.535, 8.377, 20.742], [4.276, 8.598, 24.781], [1.013, 0.316, 19.199], [7.773, 3.349, 24.768], [4.282, 0.345, 19.692], [7.061, 3.938, 19.105], [9.528, 2.056, 24.397], [2.526, 8.558, 22.826], [4.273, 3.352, 24.766], [0.778, 9.97, 23.309], [9.602, 4.436, 19.04], [5.988, 6.571, 19.157], [7.659, 1.873, 20.904], [0.801, 5.689, 19.315], [1.051, 0.583, 15.032], [7.779, 4.722, 23.299], [0.776, 6.156, 24.826], [7.792, 9.695, 21.17], [4.277, 0.913, 24.826], [6.024, 3.312, 22.812], [6.024, 8.56, 22.826], [0.685, 4.406, 21.131], [7.85, 4.56, 21.224], [0.778, 0.912, 24.827], [0.78, 3.351, 24.766], [4.296, 1.855, 16.852], [2.527, 7.303, 24.405], [4.346, 4.473, 21.015], [7.782, 6.156, 24.829], [9.527, 0.579, 23.018], [6.029, 0.585, 23.015], [0.817, 9.666, 21.124], [0.952, 1.531, 17.49], [9.421, 3.032, 16.083], [4.414, 1.891, 20.995], [9.528, 5.834, 23.011], [9.525, 8.556, 22.824], [4.277, 6.158, 24.825], [6.038, 3.158, 20.678], [7.776, 9.97, 23.311], [6.027, 2.06, 24.396], [0.649, 7.11, 20.825], [2.468, 3.009, 20.68], [0.587, 1.89, 20.556], [2.701, 1.561, 19.275], [2.528, 2.061, 24.395], [4.278, 9.62, 21.262], [2.526, 5.837, 23.01], [8.94, 1.951, 18.764], [2.678, 9.608, 19.299], [7.69, 0.357, 19.453], [7.777, 0.911, 24.831], [9.528, 7.303, 24.405], [0.777, 8.598, 24.781], [6.029, 7.305, 24.406], [4.23, 7.124, 20.844], [7.772, 8.596, 24.782], [5.977, 9.617, 19.333], [2.81, 10.307, 16.614], [9.518, 9.857, 19.322], [2.261, 3.631, 16.27], [7.817, 7.194, 20.894], [3.18, 1.826, 14.328], [8.922, 5.972, 14.884], [8.019, 5.304, 17.206], [8.456, 3.305, 17.463], [2.293, 1.628, 16.273], [0.663, 9.279, 17.631], [9.392, 7.25, 18.827], [5.87, 1.593, 18.804], [4.757, 3.726, 18.443], [3.9, 0.48, 12.359], [2.278, 5.164, 16.43], [7.996, 10.141, 17.437], [5.36, 2.589, 17.636], [2.21, 5.658, 14.915], [3.042, 1.679, 12.863], [1.034, 5.647, 17.176], [3.57, 5.675, 17.057], [2.462, 6.903, 19.132], [1.3, 9.409, 15.733], [9.958, 8.838, 15.583], [9.195, 8.795, 17.346], [7.909, 6.2, 15.91], [6.42, 5.899, 15.423], [6.602, 2.826, 16.762]]}, "structure_after_r2SCAN": {"cell_angstrom": [10.5, 10.5, 30.0], "elements": "O Si O O O O Si O O O Si O O O Si O O Si O Si O Si O O O Si O Si Si O Si Si O O O O Si O O O O O Si O O O O O Si Si Si Si O O O O O O O O Si O O Si Si Si O O Si O Si O O Hf O Hf Hf Hf Hf O Hf O Hf Hf O O Hf O Hf O Hf O Hf O O Hf O O O Hf O Hf O O O O O O O O O O Hf O O O O O O O O O O O Hf Hf Hf O Hf O O Hf O O O O Hf O Hf O Hf O O O O O O O O O O Nb Nb O O O O O P O P O P O O O Nb O Nb P O O", "tags": "0101000010011010010001010111010000100011110111101101010110111110100100111122112212211212121122221111122122211221212221111222122111121211122221211111111111111111111111111111", "positions_angstrom": [[2.121, 7.28, 5.169], [6.54, 9.671, 9.476], [10.264, 1.556, 7.904], [5.478, 4.275, 13.455], [2.691, 8.242, 7.659], [8.355, 8.876, 6.724], [4.831, 10.38, 6.053], [0.05, 10.174, 5.944], [5.932, 2.137, 11.909], [6.27, 8.581, 8.292], [0.687, 0.964, 6.681], [2.85, 8.91, 11.198], [1.155, 2.104, 9.896], [10.127, 7.461, 5.54], [2.679, 7.316, 10.965], [0.096, 8.623, 7.956], [5.405, 4.219, 6.319], [5.41, 5.911, 10.086], [1.073, 3.748, 7.509], [0.381, 2.865, 8.664], [3.674, 9.359, 5.475], [9.139, 3.81, 10.835], [3.021, 3.514, 5.646], [8.122, 9.382, 9.745], [0.8, 4.905, 5.185], [5.833, 5.806, 13.907], [6.909, 6.495, 12.92], [5.11, 3.502, 12.101], [0.868, 6.426, 5.753], [5.297, 4.505, 10.874], [1.425, 3.586, 5.934], [3.498, 0.993, 8.276], [4.831, 1.484, 5.579], [4.603, 10.494, 7.645], [6.524, 0.834, 9.541], [6.742, 6.724, 6.562], [9.913, 8.779, 6.494], [4.023, 2.496, 7.878], [3.442, 0.612, 9.829], [4.467, 6.663, 13.857], [7.81, 0.362, 11.791], [8.808, 5.3, 11.414], [6.857, 8.356, 6.806], [4.097, 6.768, 10.441], [2.299, 6.581, 12.357], [9.895, 3.927, 9.395], [6.819, 6.666, 10.401], [1.055, 6.288, 7.372], [2.847, 6.728, 13.903], [7.89, 6.665, 11.658], [1.317, 7.613, 8.262], [8.793, 9.679, 11.193], [0.813, 2.128, 5.531], [10.219, 0.042, 11.128], [2.126, 0.716, 7.423], [3.551, 2.923, 12.097], [1.656, 1.316, 12.326], [6.137, 9.443, 5.81], [7.854, 2.883, 10.497], [1.522, 7.198, 9.815], [3.945, 10.044, 10.944], [10.03, 2.781, 11.769], [2.349, 8.148, 14.464], [5.452, 5.758, 6.932], [7.062, 1.545, 10.93], [3.242, 7.932, 6.141], [4.287, 6.706, 6.326], [5.376, 9.378, 10.601], [4.372, 2.923, 6.335], [5.309, 5.519, 8.539], [0.443, 1.529, 11.261], [8.718, 8.121, 11.794], [7.936, 7.39, 16.49], [7.918, 5.528, 19.308], [2.621, 3.036, 22.716], [4.371, 4.45, 23.202], [4.176, 5.441, 19.124], [9.506, 2.841, 20.543], [4.371, 9.697, 23.215], [6.125, 5.562, 22.922], [6.079, 7.896, 20.642], [9.62, 3.032, 22.72], [0.871, 4.448, 23.202], [2.568, 7.966, 20.641], [2.461, 4.136, 19.159], [2.621, 0.31, 22.919], [9.62, 8.129, 20.654], [4.37, 8.323, 24.687], [1.106, 0.09, 19.129], [7.867, 3.075, 24.674], [4.372, 0.089, 19.585], [7.192, 3.666, 19.017], [9.622, 1.781, 24.304], [2.62, 8.284, 22.732], [4.368, 3.078, 24.673], [0.872, 9.696, 23.215], [9.705, 4.207, 18.938], [6.087, 6.318, 19.064], [7.744, 1.62, 20.812], [0.901, 5.438, 19.251], [1.092, 0.477, 14.954], [7.873, 4.448, 23.205], [0.871, 5.882, 24.733], [7.872, 9.434, 21.07], [4.372, 0.639, 24.732], [6.118, 3.038, 22.718], [6.119, 8.285, 22.732], [0.786, 4.154, 21.032], [7.945, 4.306, 21.126], [0.872, 0.638, 24.734], [0.874, 3.076, 24.672], [4.366, 1.69, 16.756], [2.621, 7.029, 24.311], [4.433, 4.216, 20.921], [7.877, 5.882, 24.735], [9.621, 0.305, 22.924], [6.123, 0.31, 22.921], [0.91, 9.418, 21.022], [1.016, 1.372, 17.438], [9.493, 2.802, 15.956], [4.526, 1.629, 20.884], [9.622, 5.56, 22.917], [9.619, 8.281, 22.73], [4.371, 5.883, 24.731], [6.134, 2.91, 20.587], [7.87, 9.695, 23.217], [6.122, 1.786, 24.302], [0.73, 6.865, 20.741], [2.572, 2.767, 20.587], [0.676, 1.656, 20.463], [2.793, 1.322, 19.185], [2.622, 1.786, 24.301], [4.372, 9.366, 21.156], [2.62, 5.562, 22.917], [9.042, 1.711, 18.667], [2.763, 9.363, 19.202], [7.777, 0.119, 19.365], [7.872, 0.637, 24.737], [9.623, 7.028, 24.311], [0.871, 8.323, 24.687], [6.123, 7.031, 24.313], [4.331, 6.876, 20.751], [7.866, 8.322, 24.688], [6.073, 9.371, 19.234], [2.854, 10.165, 16.525], [9.6, 9.623, 19.243], [2.304, 3.482, 16.168], [7.913, 6.935, 20.804], [3.228, 1.767, 14.271], [8.943, 5.752, 14.763], [8.11, 5.071, 17.101], [8.561, 3.061, 17.36], [2.341, 1.492, 16.221], [0.734, 9.124, 17.524], [9.477, 7.038, 18.726], [5.953, 1.344, 18.677], [4.888, 3.518, 18.366], [3.958, 0.416, 12.334], [2.354, 5.007, 16.353], [8.094, 9.937, 17.34], [5.459, 2.374, 17.543], [2.274, 5.538, 14.852], [3.088, 1.613, 12.814], [1.116, 5.483, 17.106], [3.659, 5.478, 16.972], [2.555, 6.657, 19.066], [1.348, 9.296, 15.631], [10.042, 8.649, 15.494], [9.293, 8.593, 17.276], [7.98, 5.992, 15.835], [6.462, 5.76, 15.392], [6.7, 2.598, 16.664]]}, "run_times": ["melt and quench of 2 cells with the learned potential PET-MAD, 64 runs (172 atoms): 2,159 to 6,848 s each on 4 vCPUs (AMD EPYC, Intel Xeon).", "r²SCAN relaxation, 127 runs (172 atoms): 137 to 785 s each on 16 vCPUs (AMD EPYC, Intel Xeon).", "HSE06 single point, 4 runs (172 atoms): 536 to 922 s each on 16 vCPUs (AMD EPYC, Intel Xeon)."]}